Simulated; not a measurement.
{"formula": "Sr3La2CoFe4O15", "space_group": "R-3m", "property": "lattice thermal conductivity", "of": {"temperature_K": 300}, "method": {"name": "harmonic phonons by finite displacements in r²SCAN+U", "program": "Our DFT code for the forces and phonopy 4.13 for the interpolation, with our own scripts for the force constants and sums", "known_error": "In our tests of r²SCAN, 11 of 136 crystals with a measured structure had an imaginary mode, and in 7 crystals whose lowest mode was at 20i to 73i cm⁻¹, VASP's lay within 9 cm⁻¹ of it."}, "notes": ["The electrons are smeared by 0.15 eV, which weakens any anomaly that comes from the Fermi surface.", "r²SCAN can invent an imaginary mode in a magnetic metal: in our test it gave a stable ferromagnet (hcp Co) a large one, in two programs.", "The k-points can move a metal's low modes far: in our tests a denser mesh raised one by half in one metal, and made a large imaginary one real in another.", "Wavevectors q are in the reciprocal axes of the conventional cell.", "The remaining notes are on the crystal's structure and ground state.", "r²SCAN+U can choose the wrong magnetic order, or give one to a crystal that really has none."], "caution": "Some of these results are doubtful; see the notes after them.", "structure": {"cell": {"a": 5.464, "c": 33.501}, "sites": [["Sr", "3a", 0, 0, 0], ["Sr", "6c", 0, 0, 0.1989], ["La", "6c", 0, 0, 0.4019], ["Co", "3b", 0, 0, 0.5], ["Fe", "6c", 0, 0, 0.1012], ["Fe", "6c", 0, 0, 0.3], ["O", "9e", 0.5, 0, 0], ["O", "18h", 0.1629, 0.8371, 0.5347], ["O", "18h", 0.1665, 0.8335, 0.733]], "relaxed_in": "r²SCAN+U (U = 2.3 eV on Co and 2.5 eV on Fe)", "starting_structure": "a calculated one from the Materials Project"}, "values": {"conductivity_W_per_m_K": null}, "ground_state": {"method": "r²SCAN+U", "program": "our DFT code", "energy_above_hull_meV_per_atom": 8, "magnetic_order": "ferromagnetic"}, "notes_on_the_results": {"notes": ["No conductivity was calculated, since the Boltzmann equation needs every phonon to be real.", "The imaginary modes weren't calculated again with more k-points, although too few can make one where the bands are steep.", "There are imaginary modes at 3 of the 4 wavevectors that were calculated. The lowest calculated mode is 109i cm⁻¹ at q = (0, 0, 3/2). It has 100% of its kinetic energy on O, and moves the atoms mostly perpendicular to c. O moves furthest. So the crystal, as calculated, would distort at 0 K, unless zero-point motion prevents it. Heat can make such a structure stable, which harmonic phonons can't show.", "The remaining notes are on the crystal's structure and ground state.", "The Co and Fe ions lie on a symmetry axis and, by a rough count from the net moment, may have their d level partly filled, and no run started from a Jahn–Teller distortion that alternates from ion to ion. So r²SCAN+U could have missed a gap that needs such a distortion, or an order of the orbitals or charges.", "The crystal comes out as a metal with its U, which suits insulators: a U favours moments, and an order of charges or orbitals that would open a gap can be missed."]}, "run_times": {"this_property": ["Our DFT code, r²SCAN+U single point, 83 runs (spin-polarised): from 26 s (25 atoms, 200 k-points) to 6.4 min (50 atoms, 100 k-points) on 16 vCPUs, summing to 5.5 h.", "phonopy, phonon spectrum and thermal properties from given force constants (25 atoms): 3 s on 4 vCPUs (AMD EPYC).", "phonopy, phonon density of states from given force constants (25 atoms): 2 s on 4 vCPUs (AMD EPYC).", "Together these used 88 vCPU-hours."]}}